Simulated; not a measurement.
{"subject": "Diffusion of one Re adatom on Pt(111)", "series": ["Adatoms on Pt(111), in which the adatom changes", "Re adatoms on metals' close-packed faces, in which the substrate's metal changes"], "substrate": "The cell has Pt₆₄ and one adatom, in 11.10 × 11.10 Å at 60°, and is 22.3 Å high. It was cut from the fcc crystal (a = 3.926 Å in r²SCAN+rVV10), with close-packed rows along x, and its lowest 32 atoms are held. The clean slab was relaxed in each semilocal method, also from one random shake, which found nothing lower by over 0.02 eV. No other reconstruction was tried, whatever the real face does.", "method": {"r²SCAN+rVV10": "Plane-wave PAW in the DFT code, with a cutoff of 570 eV (the middle of a smooth one), 3 × 3 k-points centred on Γ, Gaussian smearing of 0.15 eV extrapolated to zero, and a dipole correction. Spin is collinear, with a free moment. Each site and saddle is converged to 0.03 eV/Å on DFT's own forces, and each saddle's DFT curvature along its path is negative or nearly zero, unless a doubt says otherwise. Forces had an SCF tolerance of 1e-6 eV an atom, which is looser than the default. Each energy had the default, and the program's search for lower electronic states.", "PBEsol": "Converged in the same way at its own lattice constant (-0.2%), with a cutoff of 420 eV. Its points began at r²SCAN+rVV10's, and it had no search of its own for other sites or paths.", "RPBE": "Converged in the same way at its own lattice constant (+1.7%), with a cutoff of 420 eV. Its points began at r²SCAN+rVV10's, and it had no search of its own for other sites or paths.", "search": "The learned potential PET-MAD-S v1.6.0 and then PET-OMAD-S v1.0.0, corrected to this case's 30 r²SCAN+rVV10 points, proposed the structures. From 6 unlike places it found 2 sites and traced 2 paths between sites, and 4 exchanges with one surface atom, of which DFT followed the lowest if it came within about 0.6 eV of the hops. Every energy here is DFT's, but which sites a saddle joins, and the stability of each point in other directions, rest on that corrected potential.", "left_out": "The energies have no zero-point or thermal part, and no spin–orbit coupling. The cell is neutral, and the surface has no defects but those named."}, "known_errors": ["Against 87 measured barriers on flat faces, mostly of metals, r²SCAN+rVV10's median error is 26% (0.08 eV), more often too high than too low, which misses our mark of 20%. Between cases that share an adatom or a substrate and differ by over 0.1 eV, it has the right order in 169 of 186 pairs, with a mean error of 47% of the mean difference. The measurements have errors too, and those of different laboratories sometimes differ severalfold. On the 67 that all three have, the median errors are 25% in r²SCAN+rVV10, 26% in PBEsol and 19% in RPBE.", "Against 26 measured adsorption energies of metal atoms, nearly all on metals, r²SCAN+rVV10's median error is 26% (0.53 eV; always guessing the measured median gives 15%), and it binds too strongly in 21. That misses our mark of 10%.", "A harder search from other starts, begun on another potential, was made for 24 random cases of this sort. It changed none of 31 barriers by over 0.03 eV, and 2 more had a value in only one of the searches. Rearranged structures are only met by chance, and it met one over 0.1 eV below the usual search's lowest in 1 of those cases. In one its lowest site was 1.6 eV (20%) higher.", "In 15 random cases on flat metals, two more layers with a finer k-mesh and more vacuum changed barriers by a mean of 0.01 eV (2% of their mean size) and at most 0.03 eV, and adsorption energies by a mean of 0.04 eV (1% or less of their mean size) and at most 0.14 eV. In 1 case the larger cell gave no barrier. In one more the two cells' lowest sites were unlike structures, 2.8 eV apart.", "In 11 random cases on flat metals, a wider cell changed barriers by a mean of 0.01 eV (3% of their mean size) and at most 0.07 eV, and adsorption energies by a mean of 0.04 eV (1% of their mean size) and at most 0.11 eV. In one more the two cells' lowest sites were unlike structures, 1.1 eV apart."], "meanings": "An adsorption energy is from the clean slab and the free atom, and is negative where the atom binds. A barrier for hopping is the highest saddle on the lowest route that was found from the adatom's lowest site to a copy of it, less that site's energy. A structure counts as rearranged, and not as a site, if an atom of the slab has left its place, or if the adatom lies over 2 Å below where it would touch the slab from above (by covalent radii). In an exchange the adatom takes a surface atom's place, and that atom becomes the adatom. Its barrier also counts from the lowest site.", "doubts": ["Some of these results are doubtful; see the notes after them."], "energies_eV": {"barrier for hopping, in the easiest direction": {"r²SCAN+rVV10": 0.411, "PBEsol": 0.54, "RPBE": 0.498}, "barrier for exchange with a surface atom": {"r²SCAN+rVV10": 0.841, "PBEsol": 1.04, "RPBE": 0.701}, "adsorption energy": {"r²SCAN+rVV10": -5.213, "PBEsol": -5.79, "RPBE": -4.518}, "energy after an exchange, from the adatom's lowest site": {"r²SCAN+rVV10": -1.871}}, "agreement_between_methods": ["The barrier for hopping spans 0.129 eV among these 3 methods, or 27% of their mean size.", "The adsorption energy spans 1.272 eV among these 3 methods, or 25% of their mean size.", "Of the easiest hop and exchange, the easiest hop is lower in r²SCAN+rVV10, PBEsol and RPBE.", "They agree on the sign of each energy that more than one of them gives."], "rates_per_second": {"about": "At 25, 100, 250 and 400 °C, for crossing one copy of that saddle from the site that its barrier counts from, by transition-state theory with no tunnelling or recrossing. Every method takes r²SCAN+rVV10's prefactors, which treat the adatom alone, on a held slab, as a quantum harmonic oscillator. The prefactors haven't been checked against measurements, and an error of 0.1 eV in a barrier changes a rate 49-fold at 25 °C and 5.6-fold at 400 °C.", "hopping, in the easiest direction": {"prefactor": "5.6e12, 5.5e12, 5.5e12, 5.4e12 (from vibrations of 4.5, 4.5 and 4.6 THz at the site, and 4.1 and 4.3 THz across the saddle)", "r²SCAN+rVV10": "6.3e5, 1.6e7, 6.0e8, 4.6e9", "PBEsol": "4.2e3, 2.8e5, 3.4e7, 4.9e8", "RPBE": "2.1e4, 1.0e6, 8.7e7, 1.0e9", "fastest_over_slowest": "1.5e2, 55, 17, 9.2"}, "exchange with a surface atom": {"prefactor": "5.6e12, 5.5e12, 5.5e12, 5.4e12 (assumed to be that for hopping in the easiest direction, so these rates may be tenfold off or more)", "r²SCAN+rVV10": "3.4e-2, 2.4e1, 4.3e4, 2.8e6", "PBEsol": "1.5e-5, 5.0e-2, 5.2e2, 8.9e4", "RPBE": "7.9e0, 1.9e3, 9.7e5, 3.1e7", "fastest_over_slowest": "5.4e5, 3.8e4, 1.8e3, 3.5e2"}}, "routes_in_r²SCAN+rVV10": {"barrier for hopping, in the easiest direction": "Routes of this height span the whole plane. On the corrected potential one of them has 2 moves, of 1.6 and 1.6 Å, and advances by (2.8, 0.0) Å.", "barrier for exchange with a surface atom": "On the corrected potential the Pt atom that is pushed out ends 2.5 Å from where the adatom was."}, "sites_and_saddles_in_r²SCAN+rVV10": {"lowest site": {"place": "an fcc hollow (above no atom of the second layer)", "nearest_neighbours_A": "3 Pt at 2.32", "height_over_the_clean_slab's_outermost_atom_A": 1.5, "most_displaced_atom_of_the_slab": "Pt, by 0.32 Å", "adatom's_Bader_charge_e": 0.74, "adatom's_Hirshfeld_moment_muB": -1.1, "cell's_moment_muB": 1.67, "change_in_the_work_function_eV": -0.55, "atoms_around_the_adatom_A": "Re 0.00 0.00 0.00; Pt 1.63 -0.94 -1.35; Pt 0.00 1.89 -1.35; Pt -1.63 -0.94 -1.35; Pt -2.78 1.60 -1.49; Pt 0.00 -3.21 -1.49; Pt 2.78 1.60 -1.49; Pt 1.36 0.79 -3.69; Pt 0.00 -1.57 -3.69; Pt -1.36 0.79 -3.69"}, "saddle of the hop": {"energy_over_the_lowest_site_eV": 0.411, "place": "a bridge", "nearest_neighbours_A": "1 Pt at 2.37, 1 Pt at 2.38, 1 Pt at 2.65, 1 Pt at 2.85", "height_over_the_clean_slab's_outermost_atom_A": 1.68, "most_displaced_atom_of_the_slab": "Pt, by 0.27 Å", "adatom's_Bader_charge_e": 0.67, "adatom's_Hirshfeld_moment_muB": 2.54, "cell's_moment_muB": 1.63, "change_in_the_work_function_eV": -0.61, "adatom's_rough_share_of_the_motion_along_the_path": 0.84, "atoms_around_the_adatom_A": "Re 0.00 0.00 0.00; Pt 1.65 0.14 -1.70; Pt -1.65 0.14 -1.70; Pt 0.00 -2.21 -1.48; Pt 0.00 2.42 -1.50; Pt 0.00 -0.68 -3.88; Pt 2.82 -2.32 -1.69; Pt -2.82 -2.32 -1.69; Pt 2.82 2.57 -1.68; Pt -2.83 2.57 -1.68"}, "saddle of the exchange": {"energy_over_the_lowest_site_eV": 0.841, "nearest_neighbours_A": "1 Pt at 2.30, 2 Pt at 2.34", "height_over_the_clean_slab's_outermost_atom_A": 1.16, "most_displaced_atom_of_the_slab": "Pt, by 1.87 Å, with its neighbours 1 Re at 2.30, 2 Pt at 2.54 Å", "adatom's_Bader_charge_e": 0.88, "adatom's_Hirshfeld_moment_muB": 1.58, "cell's_moment_muB": 1.89, "change_in_the_work_function_eV": -0.32, "adatom's_rough_share_of_the_motion_along_the_path": 0.65, "atoms_around_the_adatom_A": "Re 0.00 0.00 0.00; Pt -1.97 -1.14 0.35; Pt 0.29 2.03 -1.13; Pt 1.90 -0.76 -1.13; Pt 0.34 -3.04 -1.13; Pt -2.46 1.82 -1.13; Pt 0.33 -1.38 -3.34; Pt -1.03 0.97 -3.34; Pt 3.11 1.79 -1.17; Pt 1.71 0.99 -3.38; Pt -3.91 -0.56 -1.19; Pt -2.44 -3.11 -1.19"}, "end of the exchange": {"energy_over_the_lowest_site_eV": -1.871, "nearest_neighbours_A": "1 Pt at 2.39, 2 Pt at 2.62, 2 Pt at 2.63, 1 Pt at 2.66, 2 Pt at 2.73", "height_over_the_clean_slab's_outermost_atom_A": -0.14, "most_displaced_atom_of_the_slab": "Pt, by 2.28 Å, with its neighbours 1 Re at 2.39, 1 Pt at 2.63, 1 Pt at 2.64 Å", "place": "in the place of the atom that it pushed out", "adatom's_Bader_charge_e": 1.05, "adatom's_Hirshfeld_moment_muB": 0.0, "change_in_the_work_function_eV": -0.51, "atoms_around_the_adatom_A": "Re 0.00 0.00 0.00; Pt -1.14 0.64 2.00; Pt 2.61 0.06 0.17; Pt 1.25 -2.30 0.17; Pt -0.03 1.58 -2.09; Pt -1.39 -0.77 -2.09; Pt 1.36 -0.79 -2.14; Pt 1.26 2.41 0.17; Pt -1.47 -2.30 0.17; Pt -1.48 2.51 0.18; Pt -2.92 0.02 0.17; Pt 2.75 1.63 -2.13; Pt -0.04 -3.20 -2.13; Pt -2.82 1.62 -2.12"}, "other site 1": {"energy_over_the_lowest_site_eV": 0.24, "place": "an hcp hollow (above an atom of the second layer)", "nearest_neighbours_A": "3 Pt at 2.32", "height_over_the_clean_slab's_outermost_atom_A": 1.47, "most_displaced_atom_of_the_slab": "Pt, by 0.31 Å", "adatom's_Bader_charge_e": 0.75, "adatom's_Hirshfeld_moment_muB": -1.29, "cell's_moment_muB": 2.07, "change_in_the_work_function_eV": -0.54, "atoms_around_the_adatom_A": "Re 0.00 0.00 0.00; Pt -1.63 0.94 -1.36; Pt 0.00 -1.89 -1.36; Pt 1.63 0.94 -1.36; Pt -2.79 -1.61 -1.46; Pt 2.79 -1.61 -1.46; Pt 0.00 3.22 -1.46; Pt 0.00 0.00 -3.60"}}, "clean_surface": {"work_function_eV": {"r²SCAN+rVV10": 5.83, "PBEsol": 5.81, "RPBE": 5.55}, "top_layer's_d_band_centre_from_the_Fermi_level_eV": {"r²SCAN+rVV10": {"Pt": -2.36}}}, "free_atom": {"moment_muB": {"r²SCAN+rVV10": 5.0, "PBEsol": 5.0, "RPBE": 5.0}}, "notes_on_the_results": {"doubts": ["For the clean slab, the program warned in r²SCAN+rVV10 that it couldn't rule out a lower magnetic state.", "For the saddle of the exchange and end of the exchange, the program warned in r²SCAN+rVV10 that it couldn't confirm the electronic state as the lowest."]}, "run_times": ["r²SCAN+rVV10 relaxation of a bulk metal in the DFT code (1 atoms): 10 s on 8 vCPUs (AMD EPYC).", "r²SCAN+rVV10 relaxation of a clean slab (64 atoms): 1,161 s on 16 vCPUs (AMD EPYC).", "search for sites and paths on the learned potential PET-MAD-S v1.6.0 (65 atoms): 134 s on 8 vCPUs (AMD EPYC).", "r²SCAN+rVV10 single points that steer the search in the DFT code, 5 runs (65 atoms): 20 to 38 s each on one H100.", "search for sites and paths on the learned potential PET-OMAD-S v1.0.0, corrected to the DFT points so far, 5 runs (65 atoms): 112 to 153 s each on 8 vCPUs (Intel Xeon).", "r²SCAN+rVV10 points that settle a minimum, and its search for lower states, in the DFT code, 4 runs (65 atoms): 54 to 94 s each on one H100.", "r²SCAN+rVV10 points that settle a saddle, and its search for lower states, in the DFT code, 3 runs (65 atoms): 71 to 101 s each on one H100.", "r²SCAN+rVV10 single point of a clean slab, with the search for lower states, in the DFT code (64 atoms): 1,027 s on 16 vCPUs (AMD EPYC).", "r²SCAN+rVV10 states of a free atom in the DFT code (1 atoms): 43 s on 8 vCPUs (AMD EPYC).", "r²SCAN+rVV10 single points for the adatom's vibrations in the DFT code, 2 runs (65 atoms): 46 to 55 s each on one H100.", "PBEsol relaxation of a bulk metal in the DFT code (1 atoms): 7 s on 8 vCPUs (AMD EPYC).", "PBEsol relaxation of a clean slab, 2 runs (64 atoms): 21 to 217 s each on 16 vCPUs (AMD EPYC).", "PBEsol single point of a clean slab, with the search for lower states, in the DFT code (64 atoms): 193 s on 16 vCPUs (AMD EPYC).", "PBEsol states of a free atom in the DFT code (1 atoms): 11 s on 8 vCPUs (AMD EPYC).", "PBEsol points that settle a minimum, and its search for lower states, in the DFT code, 2 runs (65 atoms): 30 to 38 s each on one H100.", "PBEsol points that settle a saddle, and its search for lower states, in the DFT code, 2 runs (65 atoms): 32 to 46 s each on one H100.", "RPBE relaxation of a bulk metal in the DFT code (1 atoms): 8 s on 8 vCPUs (AMD EPYC).", "RPBE relaxation of a clean slab, 2 runs (64 atoms): 15 to 217 s each on 16 vCPUs (AMD EPYC).", "RPBE single point of a clean slab, with the search for lower states, in the DFT code (64 atoms): 237 s on 16 vCPUs (AMD EPYC).", "RPBE states of a free atom in the DFT code (1 atoms): 10 s on 8 vCPUs (AMD EPYC).", "RPBE points that settle a minimum, and its search for lower states, in the DFT code, 2 runs (65 atoms): 29 to 37 s each on one H100.", "RPBE points that settle a saddle, and its search for lower states, in the DFT code, 2 runs (65 atoms): 41 to 49 s each on one H100."]}